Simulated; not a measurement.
{"formula": "C16H14K2N6O5", "space_group": "C2", "property": "spin–orbit splittings at the band edges", "method": {"name": "r²SCAN with spin–orbit coupling", "program": "dft", "known_error": "In our tests on 11 semiconductors with no atom heavier than tellurium, r²SCAN's split-off energies were typically 5% under the measured ones (in Carrier and Wei, arXiv:cond-mat/0403409), while its gaps are usually too narrow, and its spin splittings have had only one test against measurement (Sakano et al., arXiv:1205.3005)."}, "notes": ["The bands, and so the gap, were made self-consistent with spin–orbit coupling, with no atom moved.", "Coordinates of k are in the reciprocal axes of the conventional cell.", "The remaining notes are on the crystal's structure and ground state.", "The gap in r²SCAN+rVV10 is typically 20 to 30% too narrow, by our tests."], "values": {"r²SCAN_gap_without_the_coupling_eV": 3.29, "r²SCAN_gap_with_the_coupling_eV": 3.29, "valence_top_at": "near k = (0.46, 0.49, 0.11)", "conduction_bottom_at": "zone-boundary point k = (1, 0, 0)", "valence_spin_splitting_meV": 0, "valence_spin_splitting_coefficient_α_eV_Å": "under 0.05", "conduction_spin_splitting_meV": 0, "conduction_spin_splitting_coefficient_α_eV_Å": "under 0.05"}, "structure": {"cell": {"a": 11.877, "b": 4.532, "c": 17.212, "beta": 106.69}, "sites": [["K", "4c", 0.1185, -0.0122, 0.9302], ["C", "4c", 0.0072, 0.7116, 0.3872], ["C", "4c", 0.0297, 0.8861, 0.3263], ["C", "4c", 0.0978, 0.5344, 0.4312], ["C", "4c", 0.1403, 0.8798, 0.312], ["C", "4c", 0.1925, 0.9543, 0.1283], ["C", "4c", 0.212, 0.1414, 0.2056], ["C", "4c", 0.2085, 0.5306, 0.4161], ["C", "4c", 0.2326, 0.7027, 0.3564], ["O", "2a", 0, 0.3696, 0], ["O", "4c", 0.1082, 0.7758, 0.1118], ["O", "4c", 0.2365, 0.5003, 0.9119], ["N", "4c", 0.021, 0.1909, 0.228], ["N", "4c", 0.0404, 0.0805, 0.7274], ["N", "4c", 0.1301, 0.0757, 0.2508], ["H", "4c", 0.0485, 0.5034, 0.0409], ["H", "4c", 0.0779, 0.7132, 0.6014], ["H", "4c", 0.0848, 0.3916, 0.4784], ["H", "4c", 0.2024, 0.374, 0.1886], ["H", "4c", 0.1835, 0.1964, 0.6567], ["H", "4c", 0.1987, 0.6042, 0.7557], ["H", "4c", 0.2239, 0.8877, 0.547]], "relaxed_in": "r²SCAN+rVV10", "starting_structure": "a measured one from the Crystallography Open Database"}, "ground_state": {"method": "r²SCAN+rVV10", "program": "dft", "energy_above_hull_meV_per_atom": 212, "magnetic_order": "none"}, "notes_on_the_results": {"notes": ["Without the coupling, neither edge is a threefold level that lies clear of the other bands, so no split-off energy is given.", "Spins at the valence edge: the band's two branches lie within 1 meV of each other. Near the zone-boundary point k = (0.5, 0.5, 0) they have no splitting that is linear in k, or one with a coefficient under 0.05 eV Å.", "Spins at the conduction edge: the band's two branches lie within 1 meV of each other. Near the zone-boundary point k = (1, 0, 0) they have no splitting that is linear in k, or one with a coefficient under 0.05 eV Å.", "The remaining notes are on the crystal's structure and ground state.", "Its volume ends 7% smaller than in the measured structure from which it began. The calculation leaves out thermal and zero-point expansion."]}, "run_times": {"this_property": ["r²SCAN single point (43 atoms, 25 k-points): 20 s on 4 vCPUs (AMD EPYC).", "r²SCAN single point (43 atoms, 120 k-points): 19 s on 16 vCPUs (AMD EPYC).", "r²SCAN single point with band energies, 2 runs (43 atoms, 25 k-points): 17 s (bands at 47 k-points) and 19 s (bands at 41 k-points) on 16 vCPUs (AMD EPYC).", "r²SCAN+SOC single point with band energies (43 atoms, 25 k-points, with a search for the band edges over many further k-points): 66 s on 16 vCPUs (AMD EPYC).", "Together these used 34 vCPU-minutes."]}}